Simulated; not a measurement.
{"property": "capture of carriers at a defect's level", "host": "α-quartz SiO₂", "formula": "SiO2", "space_group": "P3_221", "defect": "Al on a site of Si next to Sn on a site of Si", "symbol": "Al_Si–Sn_Si", "level": "(0/-1)", "series": ["Capture at the levels of Al_Si–Sn_Si in α-quartz SiO₂", "Capture at the (0/-1) level of Al_Si in α-quartz SiO₂, alone and with a neighbouring defect", "Capture at the (0/-1) level of Sn_Si in α-quartz SiO₂, alone and with a neighbouring defect"], "method": "Every value is calculated by DFT, and not measured, in our plane-wave PAW DFT code. Each is under its method's name: the screened hybrid HSE06; DD-r²SCAN, which is r²SCAN with a share of 1/ε∞ = 0.417 of unscreened exact exchange; the middle-range hybrid HISS; or plain r²SCAN, whose gap is too narrow. The cell has 144 sites, on r²SCAN's lattice, with one mean-value k-point and smooth cutoffs centred on 510 eV (HSE06 and HISS) and 540 eV (DD-r²SCAN and r²SCAN). Each charge's start came from a search of many sites, shapes and spins in r²SCAN and HSE06, on an earlier build. HSE06 relaxed those starts. To find two states that a downhill path joins, one charge's structure is then given the other charge and relaxed. Each method relaxed both states at those spins, and followed each along the line through the minima, with closed shells kept unpolarised. Lower electronic states were searched for at both minima's structures, and not at the other points. The points take a looser SCF tolerance than the default, which moved a test's energy by under 0.2 meV. Where the carrier leaves its orbital on the defect, the difference of the two curves is extended as a straight line. Levels have Kumagai and Oba's correction (Phys. Rev. B 89, 195205), and count from that method's own band edges. The ions beyond the cell are added, as a second vibration that a point charge displaces, to the relaxation energies, Huang–Rhys factors, light, barriers and cross-sections. Cross-sections follow Alkauskas, Yan and Van de Walle (Phys. Rev. B 90, 075202), on each method's anharmonic curves. All take HSE06's electron–phonon coupling with the bands within 26 meV of the edge, uncorrected for the cell's charge, and a point charge's Sommerfeld factor at HSE06's harmonic mean mass. That analysis is by our own code. There is no spin–orbit coupling, dispersion term, vibrational entropy or narrowing of the gap by vibrations.", "lab_check": {"result": "This kind missed most of the marks that were set before it was compared with measurements. Only its levels passed. The figures are HSE06's, mostly for Si, Ge and GaN, and no gate oxide or silicon nitride was checked.", "levels": "Passed in HSE06 and DD-r²SCAN, and missed in the other two. 55 of 57 were found, and missed by 0.13 eV on average (10% of the gap), and by up to 0.67. DD-r²SCAN's missed by 0.13, HISS's by 0.18 and r²SCAN's by 0.28. Differences within a host missed by 0.14 eV, which is 90% of their mean size, though those over 0.2 eV had the right sign in 93% of pairs. The only three in oxides (Ga₂O₃ and ZnO) were all about 0.4 eV too shallow (34 to 71% of their depth). HSE06's gaps of GaN and AlN are 8% too narrow, and the other hybrids' 5 to 16% too wide. Oxides' gaps may be further off.", "relaxation_energies": "Missed. 20 were too large by 0.17 eV on average (53% of the measured mean), as an offset and not a factor, and the other hybrids' were larger still. In GaN about 0.07 eV of that comes from how the measured ones are defined. Changes within a host were good to 28%, and those over 0.1 eV had the right sign in 96% of pairs. Ten phonon energies were 37% too low, largely as they leave out the ions beyond the cell.", "light": "Missed. All 16 energies were too low, by 0.45 eV on average (17%; DD-r²SCAN's missed by 12% and HISS's by 11%) and by up to 1.3 in ZnO, though changes over 0.2 eV within a host all had the right sign. Ten widths in GaN were within 11% on average, but their order was unreliable.", "cross_sections": "Missed badly. 30 of 44 got a value. The 16 that release under three times their relaxation energy were off by a median factor of 10, and by up to 10⁵. The other 14 were off by a median factor of about 6,000, and by up to 10¹⁰ or more, nearly all too low, as were all 7 at attractive centres.", "barriers": "Missed. The cross-sections' own had a value for only 11, which missed by 0.02 eV on average, or as much as their size. Of the 16 classical barriers on the curves, 8 were under 0.1 eV, and the rest were 0.12 to 2.3 eV. So a high barrier or a small cross-section here doesn't show that the real capture is slow."}, "known_error": "A random sample, of 69 levels of 25 defects, was repeated in HSE06 in a cell about twice as large, at one k-point. In gaps over 2 eV the levels moved by 0.3% of the gap on average, the relaxation energies by 1.5% of their mean and the barriers by 5% of theirs. In narrower gaps those were 1.3%, 7% and 27%, the last mostly in a few cases. Cross-sections typically moved under twofold, but at worst by over 10⁵ (in Ge). By the later, fuller set of those repeats, about one in nine distances between the minima, and one in seven Huang–Rhys factors, moved by 10% or more. Searching 26 crossings in all coordinates changed their barriers by about 20% of their mean, and lowered 5 by over 0.1 eV. In a small cell, VASP's HSE06 repeated 172 sums of the two relaxation energies to 0.3% of their mean in the wider gaps, and to 0.5% in the narrower. In one more it ended in another electronic state, and was 55% higher. A barrier that rests on an extended curve is rough. Searching 61 defects again, with three times the random moves, found a lower state at 7 of their 183 stable charges (4%).", "definitions": "Q is the mass-weighted distance along the straight line from the higher charge's minimum (x = 0) to the lower's (x = 1). A charge's relaxation energy is its energy at the other's structure above its own minimum. Its phonon energy is from the cell's curvature along Q about that minimum, and its Huang–Rhys factor counts the phonons in its relaxation. A barrier on the curves is the least classical energy at which the two states meet, with the carrier at its band's edge. Tunnelling or a crossing off the line can make a real activation energy far lower, and a repulsive centre's field adds to it. Marcus's is (released − λ)²/4λ, for the mean relaxation energy λ, where the two are within twofold. A capture is inverted if it releases more than the final charge's relaxation energy. Light's energies are vertical ones, between the level and that band's edge. They're given where they lie in the gap and both charges keep the carrier on the defect, and don't show that it glows. A width is at half height, for a Gaussian. It takes one vibration along the line for all those in the cell, and so is narrower than they would give wherever soft and stiff ones both take part. A cross-section is for direct capture by many phonons alone, into one final structure, and is the coefficient over √(3kT/m), with the density-of-states mass. It leaves out capture through excited or hydrogen-like states, other vibrations, Auger capture and light, so a real one can be far larger. The carrier is taken to be in its band, though many oxides trap holes by themselves. A host's atom between the sites, with an empty site beside it, has sometimes just swung aside by about 1 Å, with its bonds whole. A small v is a vacancy.", "notes_with_values_in_HSE06_unless_they_name_another_method": ["Some of these results are doubtful; see the notes after them."], "band_gap_eV": {"HSE06": 7.82, "DD-r²SCAN": 10.58, "HISS": 8.97, "r²SCAN": 6.61}, "level_above_valence_band_eV": {"HSE06": 1.54, "DD-r²SCAN": 3.28, "HISS": 2.13, "r²SCAN": 0.91}, "distance_between_the_minima_u½Å": {"HSE06": 2.66, "DD-r²SCAN": 2.97, "HISS": 2.93, "r²SCAN": 2.14}, "longest_move_of_an_atom_Å": {"HSE06": 0.19, "DD-r²SCAN": 0.2, "HISS": 0.19, "r²SCAN": 0.17}, "part_of_each_relaxation_energy_from_ions_beyond_the_cell_eV": 0.33, "states": [{"charge": 0, "net_spin_μB": 1, "structure_in_HSE06": "One Al lies 0.40 Å from a 4-fold site of Si, with 4 O at 1.69 to 1.83 Å. One Sn lies on a 4-fold site of Si, with 4 O at 1.89 to 1.98 Å. Those two atoms are 3.41 Å apart.", "relaxation_is_a_rough_one_from_an_extended_curve_in": "r²SCAN", "relaxation_energy_eV": {"HSE06": 0.94, "DD-r²SCAN": 1.42, "HISS": 1.31, "r²SCAN": 0.64}, "phonon_energy_meV": {"HSE06": 29, "DD-r²SCAN": 31, "HISS": 30, "r²SCAN": 26}, "Huang_Rhys_factor": {"HSE06": 23.0, "DD-r²SCAN": 38.0, "HISS": 35.0, "r²SCAN": 15.0}}, {"charge": -1, "net_spin_μB": 0, "structure_in_HSE06": "One Al lies on a 4-fold site of Si, with 4 O at 1.72 to 1.74 Å. One Sn lies on a 4-fold site of Si, with 4 O at 1.87 to 1.93 Å. Those two atoms are 3.18 Å apart.", "relaxation_energy_eV": {"HSE06": 1.28, "DD-r²SCAN": 1.59, "HISS": 1.56, "r²SCAN": 0.89}, "phonon_energy_meV": {"HSE06": 35, "DD-r²SCAN": 37, "HISS": 37, "r²SCAN": 32}, "Huang_Rhys_factor": {"HSE06": 30.0, "DD-r²SCAN": 36.0, "HISS": 36.0, "r²SCAN": 20.0}}], "electron_capture": {"reaction": "Al_Si–Sn_Si(0) + e⁻ → Al_Si–Sn_Si(-1)", "centre": "neutral", "energy_released_eV": {"HSE06": 6.29, "DD-r²SCAN": 7.3, "HISS": 6.84, "r²SCAN": 5.7}, "barrier_rests_on_an_extended_curve_in": "r²SCAN", "barrier_on_the_curves_eV": {"HSE06": "over 2.5", "DD-r²SCAN": "over 2.5", "HISS": "over 2.5", "r²SCAN": "over 2.5"}, "Marcus's_barrier_eV": {"HSE06": "over 2.5", "DD-r²SCAN": "over 2.5", "HISS": "over 2.5", "r²SCAN": "over 2.5"}, "emitted_light_eV": {"HSE06": 5.01, "DD-r²SCAN": 5.71, "HISS": 5.28, "r²SCAN": 4.81}, "its_width_at_0_K_eV": {"HSE06": 0.65, "DD-r²SCAN": 0.68, "HISS": 0.68, "r²SCAN": 0.59}, "absorbed_light_that_frees_the_carrier_eV": {"HSE06": 7.22, "DD-r²SCAN": 8.72, "HISS": 8.15}, "doubts_on_the_cross_section": "In HSE06 the capture releases over three times its relaxation energy, where one vibration gives far too little, and other routes usually take over.", "direct_multiphonon_cross_section_at_300_K_cm²": {"HSE06": "under 1e-24", "DD-r²SCAN": "under 1e-24", "HISS": "under 1e-24", "r²SCAN": "under 1e-24"}, "in_HSE06": {"coupling_eV_per_u½Å": 0.0079, "coupling_taken_at": "Al_Si–Sn_Si(-1)", "Sommerfeld_factor_at_300_K": 1.0}}, "hole_capture": {"reaction": "Al_Si–Sn_Si(-1) + h⁺ → Al_Si–Sn_Si(0)", "centre": "attractive", "energy_released_eV": {"HSE06": 1.54, "DD-r²SCAN": 3.28, "HISS": 2.13, "r²SCAN": 0.91}, "barrier_rests_on_an_extended_curve_in": "HSE06, DD-r²SCAN, HISS and r²SCAN", "barrier_on_the_curves_eV": {"r²SCAN": 0.03}, "Marcus's_barrier_eV": {"HSE06": 0.04, "DD-r²SCAN": 0.52, "HISS": 0.09, "r²SCAN": 0.01}, "emitted_light_eV": {"HSE06": 0.6, "DD-r²SCAN": 1.86, "HISS": 0.82}, "its_width_at_0_K_eV": {"DD-r²SCAN": 0.63, "HISS": 0.59}, "absorbed_light_that_frees_the_carrier_eV": {"HSE06": 2.82, "DD-r²SCAN": 4.87, "HISS": 3.69, "r²SCAN": 1.8}, "doubts_on_the_cross_section": "With the coupling at Al_Si–Sn_Si(-1) instead, HSE06 gives 8.9e-15 cm². A value over 1.0e-14 cm² passes what s-wave scattering allows at 300 K, so it only shows that the capture is very fast.", "direct_multiphonon_cross_section_at_300_K_cm²": {"HSE06": 3.3e-13, "DD-r²SCAN": 8.9e-18, "HISS": 1.3e-13, "r²SCAN": 1.5e-12}, "its_range_among_the_hybrids_in_decades": 4.6, "in_HSE06": {"coupling_eV_per_u½Å": 0.043, "coupling_taken_at": "Al_Si–Sn_Si(0)", "Sommerfeld_factor_at_300_K": 63.0, "coefficient_at_300_K_cm³_per_s": 1.9e-06, "cross_section_cm²": {"150 K": 5.4e-13, "450 K": 2.8e-13}, "its_activation_energy_near_300_K_eV": -0.01}}, "agreement_between_methods": {"the_level_lies": {"in the gap's lower half": "HSE06, DD-r²SCAN, HISS and r²SCAN"}, "the_lower_barrier_on_the_curves_is": {"the hole's": "HSE06, DD-r²SCAN, HISS and r²SCAN"}, "the_electron's_capture_is": {"inverted": "HSE06, DD-r²SCAN, HISS and r²SCAN"}, "the_hole's_capture_is": {"inverted": "HSE06, DD-r²SCAN, HISS and r²SCAN"}, "range_of_λ_among_the_hybrids_as_percent_of_its_mean": 29}, "atoms_in_HSE06": {"orbital_that_takes_the_carrier": "By Löwdin's projections at x = 0.5 and one k-point, which can make like atoms differ, it has 59% on O4 (mostly p), 20% on O3 (mostly p) and 8% on O1 (mostly p), and 1% on the half of the atoms that is furthest from the defect.", "bonds_and_near_distances_that_change_most_Å_from_0_to_-1": ["O3–O4 2.52 → 2.80", "O4–Sn1 1.984 → 1.866", "O4–Al1 1.827 → 1.736", "O2–Al1 1.692 → 1.728", "O1–Al1 1.688 → 1.724", "Si1–O3 1.605 → 1.571", "O7–Sn1 1.897 → 1.928"], "columns": "atom | place at x = 0, in Å from the defect's middle | move to x = 1, in Å | moments at x = 0 and 1, in μB | Bader charges likewise", "nearest_atoms": ["Al1 | -0.43 1.33 0.97 | -0.08 -0.13 -0.08 | 0.01 0.00 | 2.58 2.58", "Sn1 | 0.43 -1.33 -0.97 | -0.05 0.11 0.00 | 0.02 0.00 | 2.60 2.58", "O1 | -0.99 2.70 0.14 | -0.09 0.02 0.14 | 0.04 0.00 | -1.65 -1.68", "O2 | 1.21 1.24 1.39 | -0.05 -0.03 -0.04 | 0.00 0.00 | -1.68 -1.68", "O3 | -1.43 0.53 2.11 | 0.03 0.08 0.12 | 0.17 0.00 | -1.54 -1.68", "O4 | -0.80 0.06 -0.29 | 0.02 0.08 -0.17 | 0.71 0.00 | -0.89 -1.41", "O5 | -0.70 -2.69 -1.64 | 0.05 -0.02 0.04 | 0.00 0.00 | -1.47 -1.51", "O6 | 1.56 -1.91 0.44 | 0.01 0.01 -0.07 | 0.00 0.00 | -1.46 -1.50", "O7 | 1.51 -0.66 -2.37 | 0.05 -0.07 -0.04 | 0.01 0.00 | -1.47 -1.50", "Si1 | -2.93 0.72 2.64 | 0.03 0.04 0.04 | 0.01 0.00 | 3.34 3.34"]}, "curves_in_HSE06": {"columns": "x | Q in u½Å | the cell's energy in eV above its own minimum, of Al_Si–Sn_Si(0) | of Al_Si–Sn_Si(-1). Brackets mark a point that the curve leaves out, as one charge's electrons are changing their state there or before it, and a dash one that wasn't obtained.", "points": ["-1.82 | -4.82 | 2.608 | 6.952", "-1.35 | -3.58 | 1.407 | 4.903", "-0.89 | -2.38 | 0.608 | 3.249", "-0.45 | -1.19 | 0.150 | 1.940", "0.00 | 0.00 | 0.000 | 0.947", "0.25 | 0.66 | 0.044 | 0.540", "0.50 | 1.33 | 0.170 | 0.244", "0.75 | 1.99 | 0.365 | 0.062", "1.00 | 2.66 | 0.604 | 0.000", "1.38 | 3.66 | (1.017) | 0.146", "1.76 | 4.68 | (1.582) | 0.608", "2.15 | 5.70 | – | 1.405", "2.55 | 6.77 | – | 2.603"]}, "host_crystal": {"primitive_cell_Å": ["4.9192 0.0000 0.0000", "-2.4596 4.2602 0.0000", "0.0000 0.0000 5.4160"], "supercell_matrix": [[-2, 1, 0], [-2, -3, 0], [2, 1, 2]], "nearest_image_Å": 13, "means_over_directions_in_r²SCAN": {"optical_permittivity": 2.4, "static_permittivity": 4.5, "mean_longitudinal_optical_phonon_meV": 124}, "masses_of_one_band_and_valley_in_HSE06": {"electron": {"density_of_states": 0.49, "harmonic_mean": 0.49}, "hole": {"density_of_states": 4.2, "harmonic_mean": 3.0}}}, "notes_on_the_results": {"notes_with_values_in_HSE06_unless_they_name_another_method": ["In the search for starts this pair at -1 lay above its separated parts at every Fermi level, so there it isn't bound, and would last only while they can't move.", "A level that involves a strongly relaxed state can depend on the cell. "]}, "run_times": ["HSE06 relaxation and search for lower electronic states in our DFT code, 3 runs (144 atoms): 19 to 29 s each on one H100.", "HSE06 in our DFT code: both charges' relaxations, the points of both curves, and the searches for lower electronic states (144 atoms): 159 s on one H100.", "HSE06 relaxation of the perfect supercell, and band edges in the primitive cell, in our DFT code (144 atoms): 15 s on one H200.", "HSE06 electron–phonon couplings with the band edges in our DFT code (144 atoms): 124 s on one H100.", "DD-r²SCAN in our DFT code: both charges' relaxations, the points of both curves, and the searches for lower electronic states (144 atoms): 195 s on one H100.", "DD-r²SCAN relaxation of the perfect supercell, and band edges in the primitive cell, in our DFT code (144 atoms): 14 s on one H200.", "HISS in our DFT code: both charges' relaxations, the points of both curves, and the searches for lower electronic states (144 atoms): 338 s on one H100.", "HISS relaxation of the perfect supercell, and band edges in the primitive cell, in our DFT code (144 atoms): 24 s on one H200.", "r²SCAN in our DFT code: both charges' relaxations, the points of both curves, and the searches for lower electronic states (144 atoms): 505 s on 32 vCPUs (AMD EPYC 9755).", "r²SCAN relaxation of the perfect supercell, and band edges in the primitive cell, in our DFT code (144 atoms): 10 s on 32 vCPUs (AMD EPYC)."]}